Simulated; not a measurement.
{"formula": "Co4Pt5", "space_group": "I4/mmm", "property": "dilute substitutional solute", "of": {"solute": "Cu"}, "method": {"name": "r²SCAN supercell, relaxed in a fixed cell and corrected for its strain", "program": "dft", "known_error": "In pure non-magnetic metals, plain r²SCAN missed 22 measured heats of solution by 0.13 eV on average and up to 0.5, 32 changes of volume by 0.6 Å³ and up to 3.8, with transition metals' the worst, and 18 bindings with a vacancy by 0.07 eV and up to 0.2, and all three heats at saturation were 0.3 to 0.7 eV too high; no compound was checked; no magnet was checked in this functional."}, "notes": ["One atom of Cu took the place of one of Co or Pt in a ferromagnetic supercell of 72 atoms that repeats every 11.0 Å, and the atoms were relaxed in the fixed cell. Each of three unlike sites was calculated.", "An element's sites are numbered in the order in which the structure lists them.", "The values leave out spin–orbit coupling.", "The remaining notes are on the crystal's structure and ground state.", "r²SCAN puts the magnetic metals Cr, Fe and Co too low in energy beside many of their compounds, so one that has been made can seem unstable, most of all where that element is among its competing phases.", "r²SCAN can give a metal moments that are too large, or that the real one lacks, and can choose the wrong order."], "structure": {"cell": {"a": 8.137, "c": 3.7}, "sites": [["Co", "8h", 0.3247, 0.3247, 0], ["Pt", "2a", 0, 0, 0], ["Pt", "8i", 0.3235, 0, 0]], "relaxed_in": "r²SCAN", "starting_structure": "a calculated one from the Alexandria database"}, "values": {"replaces": "Co", "heat_of_solution_from_its_element_eV": -0.12, "chemical_potential_of_the_replaced_atom_for_that_heat_from_its_element_eV": -0.1, "heat_of_solution_at_saturation_eV": 0.1, "change_of_volume_Å3_per_solute_atom": 2.6}, "ground_state": {"method": "r²SCAN", "program": "dft", "energy_above_hull_meV_per_atom": 38, "magnetic_order": "ferromagnetic"}, "notes_on_the_results": {"notes": ["Its heat of solution on Co is −0.12 eV, counted from fcc Cu (space group Fm-3m), so dissolving it gives off heat. By these energies the host lies above a mixture of other phases, and so can't grow in equilibrium. The conditions that those would set stand in for its growth, with a chemical potential, counted from the element at 0 K, of −0.10 eV for Co. The heat would be 0.03 eV on Pt2 and 0.04 eV on Pt1. At saturation the heat on Co is 0.10 eV, with chemical potentials, counted from the elements at 0 K, of −0.22 eV for Cu and −0.10 eV for Co, in equilibrium with solid Co₃Pt from the Materials Project, solid Co₂Pt₃ from Alexandria and solid CoPt₂Cu from Alexandria. That heat depends on how stable solid Co₂Pt₃ and solid CoPt₂Cu really are, for which only a predicted structure was used. The higher the heat at saturation, the less dissolves. The host lies 38 meV per atom above its competing phases of other formulas, and is taken as level with them for the chemical potentials, which is a convention: setting them by the host and some of those phases could move a heat by many times that much.", "With the Cu on Co, relaxing moves the nearest atoms: 4 Co by 0.05 Å outwards on average; 8 Pt by 0.01 Å outwards on average. The Cu ends 0.14 Å off the site, and as nearest neighbours has 8 Pt at 2.62 to 2.72 Å and 4 Co at 2.71 to 2.77 Å. By the cell's stress and the host's bulk modulus, each atom of Cu would swell the crystal by 2.6 Å³, or 19% of a mean atom's volume. The solute is set against the supercell relaxed without it, which lies 0.04 eV above the undistorted crystal. The Cu has next to no moment. It changes the crystal's net moment by −1.82 μB.", "On Pt2 the Cu would change the volume by −3.1 Å³, has next to no moment, and has 6 Pt at 2.59 to 2.82 Å and 6 Co at 2.65 to 2.72 Å. On Pt1 it would change the volume by −1.6 Å³, has a moment of 0.13 μB along the host's, and has 4 Pt at 2.54 Å and 8 Co at 2.73 Å.", "No site between the atoms was calculated. Each cell was relaxed again after the Cu had been pushed 0.3 Å off its place, so that no symmetry could hold it. That lowered the cell's energy by 0.06 eV for the lone Cu on Pt1, and the results above are for that form. A lower form may still have been missed. Zero-point motion and the entropy of vibrations are left out."]}, "run_times": {"this_property": ["Choice of a supercell: 2 s on 16 vCPUs (Intel Xeon).", "r²SCAN single point, 17 runs (spin-polarised): from 51 s (72 atoms, 16 k-points) to 16 min (72 atoms, 144 k-points) on 16 vCPUs (AMD EPYC), summing to 78 min.", "r²SCAN single point, 3 runs (72 atoms, 144 k-points, spin-polarised): 16 to 26 min each on 32 vCPUs (Intel Xeon), summing to 66 min.", "r²SCAN relaxation in a fixed cell, 11 runs (72 atoms, 16 k-points, spin-polarised): from 63 s (4 steps) to 24 min (10 steps) on 16 vCPUs (AMD EPYC), summing to 85 min.", "Together these used 79 vCPU-hours.", "Its runs, timed or not, include those on the perfect crystal, but not any shared ones behind its elements' energies and its competing phases."]}}